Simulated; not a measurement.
{"formula": "Zn2SnGeN4", "space_group": "I-4", "property": "electronic permittivity and Born charges", "method": {"name": "HSE06 perturbation theory, with the ions held, on the structure from r²SCAN", "program": "dft", "known_error": "In our tests of HSE06 on 19 crystals without moments, the electronic permittivity was typically 2% from the measured one, and at worst 35% too low."}, "notes": ["Those differ slightly, which adds to the error of any difference between the runs, and can by itself fail a check.", "The indices and the reflectance, at normal incidence, hold well below the gap and above the vibrations, and the polarisability is by Clausius and Mossotti's relation. A single permittivity is a mean over directions, and the single index and the reflectance follow from the mean electronic permittivity. The principal indices are listed lowest first, and the birefringence is their spread.", "Tensors have x along a and y in the plane of a and b, and a Born tensor is that of the atom at its site's listed position, with a row for each direction of the field. An element's sites are numbered in the structure's order.", "The structure's stability wasn't tested in HSE06.", "The values leave out spin–orbit coupling.", "The remaining notes are on the crystal's structure and ground state.", "The gap in r²SCAN is typically 20 to 30% too narrow, by our tests."], "caution": "Some of these results are doubtful; see the notes after them.", "structure": {"cell": {"a": 4.647, "c": 9.166}, "sites": [["Zn", "2a", 0, 0, 0], ["Zn", "2c", 0, 0.5, 0.25], ["Sn", "2b", 0, 0, 0.5], ["Ge", "2d", 0, 0.5, 0.75], ["N", "8g", 0.2306, 0.2647, 0.8673]], "relaxed_in": "r²SCAN", "starting_structure": "a calculated one from the Open Quantum Materials Database"}, "values": {"electronic_permittivity": 5.79, "refractive_index": 2.41, "principal_refractive_indices": [2.399, 2.399, 2.419], "birefringence": 0.02, "reflectance_below_the_gap": 0.17, "electronic_polarisability_Å3_per_formula_unit": 14.5, "electronic_permittivity_tensor": [[5.76, 0, 0], [0, 5.76, 0], [0, 0, 5.85]], "born_charges_e": [{"site": "Zn1", "mean": 2.03, "tensor": [[2.06, -0.06, 0], [0.06, 2.06, 0], [0, 0, 1.96]]}, {"site": "Zn2", "mean": 2.06, "tensor": [[2.19, 0.17, 0], [-0.17, 2.19, 0], [0, 0, 1.82]]}, {"site": "Sn", "mean": 3.39, "tensor": [[3.27, 0.14, 0], [-0.14, 3.27, 0], [0, 0, 3.62]]}, {"site": "Ge", "mean": 3.18, "tensor": [[3.07, -0.43, 0], [0.43, 3.07, 0], [0, 0, 3.42]]}, {"site": "N", "mean": -2.67, "tensor": [[-2.74, 0.18, -0.37], [0.09, -2.55, 0.16], [-0.27, 0.18, -2.71]]}]}, "ground_state": {"method": "r²SCAN", "program": "dft", "energy_above_hull_meV_per_atom": 15, "magnetic_order": "none"}, "notes_on_the_results": {"notes": ["The field's k-mesh was a little too coarse. So HSE06's response is corrected by two thirds of the change that r²SCAN shows from that mesh to a converged one, since HSE06's electronic permittivity changed by about that share in our tests. Uncorrected, the mean electronic permittivity is 5.62.", "Where the gap without exact exchange is narrow or closed, as it is here, HSE06's electronic permittivity can be far off."]}, "run_times": {"this_property": ["HSE06 single point (8 atoms, 75 k-points): 10 s on 16 vCPUs (AMD EPYC).", "HSE06 DFPT permittivity and Born charges with their ground state (8 atoms, 75 k-points): 4.4 min on 16 vCPUs (AMD EPYC).", "r²SCAN DFPT permittivity and Born charges with their ground state (8 atoms, 75 k-points): 56 s on 4 vCPUs (AMD EPYC).", "r²SCAN DFPT permittivity and Born charges with their ground state (8 atoms, 245 k-points, further k-points of its own for the field's response): 26 s on 16 vCPUs (AMD EPYC).", "Together these used 84 vCPU-minutes."]}}